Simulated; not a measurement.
{"material": "amorphous SiO₂/largely crystalline HfO₂ with an oxide layer of 50% Na and 50% Tc, at 10.9×10¹⁴ cations/cm²", "family": "thinner and thicker dipole layers between amorphous silica and largely crystalline hafnia", "design": {"dopant": "Na", "codopant": "Tc", "share": 50, "cations": 12}, "added_cations_1e14_per_cm2": {"Na": 5.44, "Tc": 5.44}, "method": "Learned potentials made this structure. NEP89 quenched the two films, and PET-MAD relaxed them, and then, with every mass set to 25 u, melted the middle of the stack at 5000 K, held it at 3200 K for 4.5 ps, cooled it to 1400 K in 9 ps and then to 100 K, and relaxed it. r²SCAN at 500 eV (PAW, Γ point, dipole correction) then relaxed it for up to 12 steps, towards 0.12 eV/Å. Atoms tagged 0 stayed where the potentials put them, and those tagged 2 moved as one body. The undoped stacks' and crystalline oxides' values were calculated beforehand in the DFT code, with the same PAW files. A threshold shift is the vacuum step of a blank, which is the same stack with a layer of HfO₂, less this stack's. In trials with Tc alone, at eight cations a cell, no chain of bonds joined the silica to the hafnia in 8 of 11 cells. The shift of such a cell is that of two separate faces with the oxide between them, and not of a bonded gate stack. The blank's layer has as many cations as this one. What HSE06 adds to the blank is taken from a blank with eight. No cell was tested for whether bonds still join the silica to the hafnia.", "check_against_measurements": "At this dose the method failed its check. With La, Al and Y, mean shifts from the blank were 0.37 V off, where predicting no shift gives 0.29, though the three came out in the measured order. From the stack with no layer, which wasn't the check's zero, they were 0.20 V off. The measured values were interpolated or scaled from other doses, and the other elements and quantities are unchecked at this one. No measured shift was compared for Na. No measured shift was compared for Tc.", "limits": "There is no silicon channel, gate metal or fixed charge, and the layer was put at the interface by hand. The potentials have no explicit long-range electrostatics. PET-MAD's energies favour large dipoles more than r²SCAN's do, so it probably exaggerates differences between layers. The slab's free faces can set its gap. The melt's height is fixed by an assumed volume for each oxide, which the added thickness mostly repeats.", "note": "This is one small glass. Its step scatters from glass to glass by 0.6 to 1.2 V, depending on the layer, so only the mean of many is a prediction. A state's shares are as the DFT code divides it among the atoms, and another division would give other shares.", "zero_of_the_shifts": "The blank only adds HfO₂ to HfO₂, which should shift nothing, yet its vacuum step lies 0.41 ± 0.05 V from that of the stack with no layer, for an unknown cause. So the zero of these shifts is unsure by about that much, and those from the blank were mostly more negative than the measured ones.", "r2SCAN": {"vacuum_step_hafnia_less_silica_eV": -0.614, "slab_gap_eV": 1.562, "highest_filled_state_shares": {"O": 0.95, "Si": 0.0, "Hf": 0.05, "Na": 0.0, "Tc": 0.0}, "lowest_empty_state_shares": {"O": 0.46, "Si": 0.0, "Hf": 0.03, "Na": 0.01, "Tc": 0.5}, "threshold_shift_V": -1.378, "largest_force_left_eV_per_angstrom": 0.221, "dopants": {"Na": {"effective_coordination_number": 4.68, "oxygen_bond_angstrom": 2.396, "share_of_its_oxygens_on_Si": 0.29, "share_of_its_oxygens_on_Hf": 0.25}, "Tc": {"effective_coordination_number": 3.98, "oxygen_bond_angstrom": 1.721, "share_of_its_oxygens_on_Si": 0.08, "share_of_its_oxygens_on_Hf": 0.24}}, "Si_O_Si_bridges": 47, "oxygens_on_one_Si": 3, "O_O_bonds": 0}, "structure_from_the_learned_potentials": {"cell_angstrom": [10.5, 10.5, 33.0], "elements": "O O Si O Si Si Si O O O O Si O O O O O O O Si O Si O Si O Si Si O O Si O Si O O O O O Si O O Si O Si Si O O Si O O O O Si Si O O O Si O Si O O O O O O O O Si O Si Si O Hf O O Hf O Hf O O Hf O Hf O O O O O Hf Hf O O Hf O O O O Hf O O Hf O O O O O O O Hf Hf O O O O Hf O Hf O Hf Hf O O Hf Hf Hf O O Hf O O Hf O Hf O O O O Hf O Hf O O O O O O Na Na O O O Tc Na O O Tc O O Tc Tc O O O O O O O O O Tc O O O Na Tc O Na O O Na", "tags": "011100011011011010010101011011011011110001000101111110110001100010011101221111111222212112211211212112111122122121222221122211212222211122112121111111111111111111111111111111111111", "positions_angstrom": [[1.367, 3.552, 9.413], [0.567, 2.264, 11.581], [6.849, 4.887, 9.965], [0.561, 3.351, 15.283], [2.68, 0.043, 7.618], [1.785, 3.06, 7.917], [7.221, 2.867, 6.302], [4.495, 10.069, 13.217], [8.903, 9.222, 11.338], [1.906, 1.447, 7.85], [6.349, 9.34, 11.63], [4.965, 8.865, 12.257], [5.672, 4.278, 9.005], [8.348, 7.226, 17.325], [5.329, 7.495, 13.054], [3.459, 10.0, 8.964], [3.728, 1.946, 14.24], [0.466, 3.497, 6.992], [2.461, 7.602, 8.944], [2.204, 2.584, 14.931], [6.526, 1.433, 5.901], [0.697, 6.139, 12.443], [8.234, 2.994, 7.654], [7.587, 10.045, 10.92], [9.153, 5.465, 6.924], [5.856, 6.035, 12.58], [6.949, 2.391, 11.941], [6.089, 9.77, 7.135], [7.746, 1.089, 11.373], [4.163, 1.156, 12.918], [8.081, 5.749, 9.243], [10.496, 9.056, 11.253], [2.668, 4.137, 14.39], [5.876, 3.805, 6.515], [1.29, 1.457, 14.018], [0.283, 7.571, 11.854], [6.209, 5.985, 11.007], [1.228, 3.625, 10.997], [10.291, 7.312, 8.237], [7.688, 7.738, 7.712], [4.943, 3.433, 7.826], [0.654, 10.167, 12.211], [8.811, 6.591, 8.045], [9.366, 3.856, 6.772], [3.839, 0.305, 6.47], [3.861, 8.487, 11.11], [5.399, 0.698, 6.867], [0.36, 4.95, 11.382], [7.109, 5.596, 13.523], [5.0, 0.084, 16.023], [2.292, 6.146, 12.76], [10.268, 4.713, 15.111], [7.26, 4.175, 14.439], [5.242, 8.067, 8.925], [7.248, 3.603, 10.886], [2.573, 2.196, 16.471], [3.756, 8.474, 9.496], [8.5, 3.417, 5.382], [6.584, 8.789, 8.302], [2.688, 3.808, 11.701], [10.43, 5.754, 13.835], [1.533, 9.385, 7.322], [3.312, 3.668, 7.615], [7.314, 9.8, 9.351], [5.4, 1.901, 12.142], [0.505, 9.265, 9.714], [5.182, 1.82, 8.057], [1.345, 1.103, 12.432], [4.675, 4.996, 12.938], [3.097, 4.739, 12.96], [1.046, 8.33, 8.5], [2.878, 1.059, 11.914], [8.375, 9.647, 26.083], [4.877, 0.583, 27.61], [8.335, 9.474, 23.916], [1.582, 0.148, 22.207], [4.868, 9.234, 23.925], [4.787, 2.872, 20.236], [6.665, 6.312, 22.045], [9.109, 3.276, 19.127], [10.127, 3.216, 23.429], [10.122, 5.515, 25.802], [1.37, 4.396, 26.087], [3.125, 0.259, 25.799], [3.123, 5.507, 25.792], [8.295, 4.232, 23.886], [10.125, 0.264, 25.791], [6.217, 3.571, 21.659], [4.854, 10.317, 22.136], [6.625, 6.983, 27.184], [1.373, 0.581, 27.612], [1.106, 2.047, 22.639], [6.618, 7.838, 23.523], [1.37, 3.023, 27.561], [2.838, 10.389, 17.824], [8.385, 5.941, 19.856], [4.87, 3.025, 27.565], [8.687, 5.809, 21.966], [3.122, 2.981, 25.605], [8.688, 4.432, 15.209], [6.793, 2.851, 23.442], [8.372, 5.835, 27.618], [6.601, 9.15, 21.91], [9.981, 7.217, 21.676], [1.337, 7.071, 23.65], [1.355, 9.629, 23.935], [10.123, 8.238, 25.604], [6.624, 8.236, 25.6], [4.911, 5.331, 22.244], [10.124, 6.985, 27.189], [4.874, 5.834, 27.606], [4.891, 6.682, 23.825], [10.125, 2.988, 25.604], [8.675, 1.808, 23.037], [3.125, 6.98, 27.18], [3.124, 8.232, 25.596], [10.126, 1.731, 27.185], [6.626, 0.264, 25.793], [6.625, 1.729, 27.189], [2.948, 2.922, 23.471], [7.502, 2.927, 13.378], [8.375, 0.582, 27.611], [1.374, 9.646, 26.082], [3.124, 1.73, 27.189], [10.21, 8.179, 23.439], [4.873, 3.905, 23.891], [8.374, 8.277, 27.557], [3.136, 7.783, 23.414], [4.873, 8.275, 27.554], [8.376, 3.023, 27.559], [4.874, 4.392, 26.086], [6.625, 5.511, 25.795], [8.374, 4.398, 26.089], [1.747, 0.875, 20.059], [8.292, 1.382, 17.351], [3.409, 1.044, 23.004], [1.376, 8.275, 27.555], [4.875, 9.646, 26.083], [4.856, 0.977, 20.519], [8.182, 0.02, 22.204], [1.376, 5.834, 27.613], [6.354, 2.767, 18.789], [6.619, 2.985, 25.608], [9.947, 4.28, 21.808], [3.418, 7.807, 19.319], [8.497, 6.955, 23.694], [1.136, 7.784, 20.334], [9.987, 1.258, 15.653], [8.504, 8.685, 19.775], [6.08, 4.017, 15.443], [3.492, 3.621, 21.68], [6.133, 9.338, 16.262], [4.592, 5.691, 15.643], [10.166, 9.906, 21.984], [1.869, 5.597, 19.656], [2.128, 1.315, 18.338], [7.383, 9.45, 15.073], [1.408, 4.132, 24.014], [7.974, 2.067, 18.866], [0.682, 7.484, 16.49], [3.418, 6.537, 21.771], [5.42, 7.781, 16.143], [0.159, 5.745, 16.374], [2.271, 7.576, 15.962], [6.336, 1.004, 22.919], [3.197, 2.72, 18.914], [10.269, 8.505, 15.485], [0.51, 1.439, 17.813], [4.788, 5.12, 20.018], [7.818, 7.358, 18.965], [0.636, 8.046, 18.088], [3.041, 9.223, 21.851], [6.134, 7.324, 19.089], [4.924, 2.331, 16.222], [3.456, 6.123, 19.282], [3.634, 5.698, 17.651], [8.213, 7.339, 14.75], [6.804, 9.557, 17.817], [8.09, 0.946, 20.202], [1.172, 3.602, 20.519]]}, "structure_after_r2SCAN": {"cell_angstrom": [10.5, 10.5, 33.0], "elements": "O O Si O Si Si Si O O O O Si O O O O O O O Si O Si O Si O Si Si O O Si O Si O O O O O Si O O Si O Si Si O O Si O O O O Si Si O O O Si O Si O O O O O O O O Si O Si Si O Hf O O Hf O Hf O O Hf O Hf O O O O O Hf Hf O O Hf O O O O Hf O O Hf O O O O O O O Hf Hf O O O O Hf O Hf O Hf Hf O O Hf Hf Hf O O Hf O O Hf O Hf O O O O Hf O Hf O O O O O O Na Na O O O Tc Na O O Tc O O Tc Tc O O O O O O O O O Tc O O O Na Tc O Na O O Na", "tags": "011100011011011010010101011011011011110001000101111110110001100010011101221111111222212112211211212112111122122121222221122211212222211122112121111111111111111111111111111111111111", "positions_angstrom": [[1.367, 3.552, 9.413], [0.608, 2.235, 11.559], [6.85, 4.894, 9.951], [0.572, 3.309, 15.154], [2.68, 0.043, 7.618], [1.785, 3.06, 7.917], [7.221, 2.867, 6.302], [4.511, 10.077, 13.224], [8.908, 9.224, 11.338], [1.906, 1.447, 7.85], [6.37, 9.342, 11.654], [4.966, 8.875, 12.256], [5.672, 4.278, 9.005], [8.681, 7.285, 17.025], [5.296, 7.475, 13.019], [3.459, 10.0, 8.964], [3.748, 2.008, 14.152], [0.466, 3.497, 6.992], [2.461, 7.602, 8.944], [2.21, 2.614, 14.827], [6.526, 1.433, 5.901], [0.764, 6.139, 12.398], [8.234, 2.994, 7.654], [7.595, 10.056, 10.922], [9.153, 5.465, 6.924], [5.882, 6.048, 12.507], [6.963, 2.41, 11.936], [6.089, 9.77, 7.135], [7.772, 1.101, 11.376], [4.192, 1.162, 12.876], [8.081, 5.749, 9.243], [10.499, 9.044, 11.245], [2.652, 4.166, 14.294], [5.876, 3.805, 6.515], [1.36, 1.41, 13.962], [0.29, 7.551, 11.806], [6.193, 6.03, 10.929], [1.26, 3.606, 10.995], [10.291, 7.312, 8.237], [7.688, 7.738, 7.712], [4.943, 3.433, 7.826], [0.683, 10.138, 12.195], [8.811, 6.591, 8.045], [9.366, 3.856, 6.772], [3.839, 0.305, 6.47], [3.864, 8.515, 11.106], [5.399, 0.698, 6.867], [0.389, 4.923, 11.384], [7.205, 5.676, 13.376], [5.734, 0.687, 15.705], [2.372, 6.16, 12.638], [10.344, 4.713, 15.053], [7.319, 4.304, 14.372], [5.242, 8.067, 8.925], [7.256, 3.621, 10.874], [2.63, 2.285, 16.36], [3.756, 8.474, 9.496], [8.5, 3.417, 5.382], [6.584, 8.789, 8.302], [2.738, 3.789, 11.647], [10.545, 5.787, 13.812], [1.533, 9.385, 7.322], [3.312, 3.668, 7.615], [7.314, 9.8, 9.351], [5.427, 1.886, 12.089], [0.505, 9.265, 9.714], [5.182, 1.82, 8.057], [1.397, 1.065, 12.383], [4.742, 4.963, 12.854], [3.157, 4.744, 12.889], [1.046, 8.33, 8.5], [2.923, 1.02, 11.849], [8.53, 9.654, 25.774], [5.032, 0.59, 27.302], [8.479, 9.493, 23.609], [1.739, 0.166, 21.902], [5.03, 9.263, 23.607], [4.958, 2.903, 19.964], [6.812, 6.359, 21.739], [9.362, 3.386, 18.884], [10.29, 3.234, 23.115], [10.277, 5.522, 25.493], [1.525, 4.403, 25.778], [3.28, 0.266, 25.49], [3.278, 5.513, 25.484], [8.456, 4.259, 23.574], [10.28, 0.271, 25.482], [6.385, 3.602, 21.389], [5.015, 10.342, 21.818], [6.78, 6.989, 26.875], [1.528, 0.588, 27.303], [1.269, 2.062, 22.337], [6.771, 7.87, 23.215], [1.525, 3.03, 27.253], [3.22, 10.429, 17.582], [8.494, 5.93, 19.545], [5.024, 3.032, 27.257], [8.825, 5.816, 21.687], [3.277, 2.988, 25.296], [8.756, 4.51, 15.13], [6.957, 2.865, 23.154], [8.527, 5.842, 27.309], [6.764, 9.182, 21.594], [10.109, 7.224, 21.364], [1.49, 7.088, 23.306], [1.535, 9.625, 23.63], [10.278, 8.245, 25.296], [6.778, 8.243, 25.292], [5.066, 5.372, 21.967], [10.279, 6.992, 26.881], [5.029, 5.84, 27.298], [5.041, 6.711, 23.536], [10.28, 2.995, 25.295], [8.828, 1.832, 22.745], [3.28, 6.987, 26.871], [3.279, 8.239, 25.288], [10.28, 1.738, 26.876], [6.78, 0.27, 25.485], [6.78, 1.736, 26.88], [3.109, 2.934, 23.173], [7.476, 2.989, 13.37], [8.53, 0.588, 27.302], [1.529, 9.653, 25.774], [3.279, 1.736, 26.881], [10.358, 8.194, 23.124], [5.024, 3.926, 23.601], [8.528, 8.284, 27.248], [3.283, 7.825, 23.114], [5.028, 8.281, 27.246], [8.531, 3.03, 27.25], [5.028, 4.399, 25.778], [6.78, 5.518, 25.486], [8.529, 4.405, 25.78], [1.958, 0.826, 19.808], [8.496, 1.587, 17.072], [3.57, 1.063, 22.687], [1.531, 8.282, 27.247], [5.03, 9.653, 25.774], [5.105, 1.018, 20.207], [8.335, 0.05, 21.917], [1.531, 5.841, 27.304], [6.582, 2.926, 18.548], [6.774, 2.991, 25.299], [10.106, 4.301, 21.501], [3.705, 7.832, 19.021], [8.65, 6.973, 23.398], [1.433, 7.696, 20.172], [10.02, 1.056, 15.39], [8.657, 8.671, 19.486], [6.136, 4.341, 15.379], [3.668, 3.656, 21.386], [6.782, 9.88, 15.983], [4.98, 6.348, 15.495], [10.317, 9.926, 21.705], [2.114, 5.624, 19.276], [2.324, 1.249, 18.082], [8.209, 10.022, 15.013], [1.566, 4.142, 23.703], [8.194, 2.217, 18.608], [0.926, 7.416, 16.294], [3.573, 6.563, 21.459], [6.095, 8.36, 15.555], [0.346, 5.684, 16.328], [2.509, 7.387, 15.726], [6.496, 1.023, 22.626], [3.344, 2.708, 18.691], [10.56, 8.426, 15.249], [0.719, 1.093, 17.514], [5.025, 5.17, 19.742], [8.03, 7.356, 18.628], [0.944, 8.052, 17.857], [3.206, 9.245, 21.534], [6.341, 7.375, 18.554], [4.881, 2.763, 16.157], [3.715, 6.15, 18.965], [3.972, 5.697, 17.352], [8.35, 7.51, 14.629], [7.149, 9.843, 17.632], [8.299, 1.052, 19.898], [1.4, 3.7, 20.243]]}, "run_times": ["melt and quench of 2 cells with the learned potential PET-MAD, 64 runs (180 atoms): 3,535 to 6,091 s each on 4 vCPUs (AMD EPYC).", "r²SCAN relaxation, 128 runs (180 atoms): 208 to 1,401 s each on 16 vCPUs (AMD EPYC, Intel Xeon).", "HSE06 single point (180 atoms): 2,008 s on 16 vCPUs (AMD EPYC)."]}